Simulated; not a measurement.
{"series": "Sc on Ga in InGaZnO₄", "what_changes": "the dopant's concentration, and with it the shape of its ordered array", "about": "These values are gathered from the members' own records, and the series may have further members that aren't given here. A pair of members is compared in the methods that have both. The methods disagree on it if two put it in opposite orders, each by more than any stated margin, and it's otherwise too close to tell if one is within that margin. Signs are counted likewise. A percentage is null where the mean size is within the margin. Agreement between methods doesn't show that they're right.", "quantities": [{"quantity": "free electrons for each dopant, with holes negative", "methods_and_checks": ["Plane-wave PAW calculations in VASP 6.6.1 (our patched build) of ordered supercells with the undoped lattice, on r²SCAN's structures (with rVV10 in a layered host), with no spin–orbit coupling. Our own script unfolds their bands onto the host's."], "members": [{"member": "6.25% of the Ga sites (7.7×10²⁰ cm⁻³)", "r²SCAN": 0.0, "TASK": 0.0, "LAK": 0.0}, {"member": "11.1% of the Ga sites (1.4×10²¹ cm⁻³)", "HSE06": 0.0, "r²SCAN": 0.0, "TASK": 0.0, "LAK": 0.0}, {"member": "25% of the Ga sites (3.1×10²¹ cm⁻³)", "HSE06": 0.0, "r²SCAN": 0.0, "TASK": 0.0, "LAK": 0.0}], "agreement": {"margin": 0.15, "all methods": {"on_each_member's_sign": {"agree": 0, "disagree": 0, "too_close_to_tell": 3}, "on_each_pair's_order": {"agree": 0, "disagree": 0, "too_close_to_tell": 3}}, "TASK against r²SCAN": {"on_each_member's_sign": {"agree": 0, "disagree": 0, "too_close_to_tell": 3}, "on_each_pair's_order": {"agree": 0, "disagree": 0, "too_close_to_tell": 3}, "mean_difference": 0.0, "mean_absolute_difference_as_percent_of_the_mean_size": null, "mean_absolute_difference_in_changes_between_members_as_percent_of_their_mean_size": null}, "LAK against r²SCAN": {"on_each_member's_sign": {"agree": 0, "disagree": 0, "too_close_to_tell": 3}, "on_each_pair's_order": {"agree": 0, "disagree": 0, "too_close_to_tell": 3}, "mean_difference": 0.0, "mean_absolute_difference_as_percent_of_the_mean_size": null, "mean_absolute_difference_in_changes_between_members_as_percent_of_their_mean_size": null}, "HSE06 against r²SCAN": {"on_each_member's_sign": {"agree": 0, "disagree": 0, "too_close_to_tell": 2}, "on_each_pair's_order": {"agree": 0, "disagree": 0, "too_close_to_tell": 1}, "mean_difference": 0.0, "mean_absolute_difference_as_percent_of_the_mean_size": null, "mean_absolute_difference_in_changes_between_members_as_percent_of_their_mean_size": null}}}, {"quantity": "the gap between the cell's own filled and empty bands, at the undoped lattice, in eV", "methods_and_checks": ["Plane-wave PAW calculations in VASP 6.6.1 (our patched build) of ordered supercells with the undoped lattice, on r²SCAN's structures (with rVV10 in a layered host), with no spin–orbit coupling. Our own script unfolds their bands onto the host's. It's over the k-points that were run, and counts the dopant's own bands. It's negative where they overlap, and isn't given where the carriers are clearly free or a band is partly filled. "], "members": [{"member": "6.25% of the Ga sites (7.7×10²⁰ cm⁻³)", "r²SCAN": 1.823, "TASK": 2.749, "LAK": 2.052}, {"member": "11.1% of the Ga sites (1.4×10²¹ cm⁻³)", "HSE06": 3.118, "r²SCAN": 1.877, "TASK": 2.805, "LAK": 2.105}, {"member": "25% of the Ga sites (3.1×10²¹ cm⁻³)", "HSE06": 3.238, "r²SCAN": 1.999, "TASK": 2.939, "LAK": 2.226}], "agreement": {"margin": 0.01, "all methods": {"on_each_member's_sign": {"agree": 3, "disagree": 0}, "on_each_pair's_order": {"agree": 3, "disagree": 0}}, "TASK against r²SCAN": {"on_each_member's_sign": {"agree": 3, "disagree": 0}, "on_each_pair's_order": {"agree": 3, "disagree": 0}, "mean_difference": 0.931, "mean_absolute_difference_as_percent_of_the_mean_size": 49.0, "mean_absolute_difference_in_changes_between_members_as_percent_of_their_mean_size": 8.0}, "LAK against r²SCAN": {"on_each_member's_sign": {"agree": 3, "disagree": 0}, "on_each_pair's_order": {"agree": 3, "disagree": 0}, "mean_difference": 0.228, "mean_absolute_difference_as_percent_of_the_mean_size": 12.0, "mean_absolute_difference_in_changes_between_members_as_percent_of_their_mean_size": 1.1}, "HSE06 against r²SCAN": {"on_each_member's_sign": {"agree": 2, "disagree": 0}, "on_each_pair's_order": {"agree": 1, "disagree": 0}, "mean_difference": 1.24, "mean_absolute_difference_as_percent_of_the_mean_size": 64.0, "mean_absolute_difference_in_changes_between_members_as_percent_of_their_mean_size": 1.6}}}, {"quantity": "the change in the gap between the host's band edges, at the undoped lattice, in eV", "methods_and_checks": ["Plane-wave PAW calculations in VASP 6.6.1 (our patched build) of ordered supercells with the undoped lattice, on r²SCAN's structures (with rVV10 in a layered host), with no spin–orbit coupling. Our own script unfolds their bands onto the host's. None of these functionals has the carriers' dynamical screening, which narrows a real doped crystal's gap, and only the hybrid has part of their exchange. The gap's narrowing by carriers missed our check: for Si in β-Ga₂O₃ and Zn in GaAs, HSE06 gave only about 12% of that inferred from measurements, and the meta-GGAs about 5%. For 11 isovalent dopants in tetrahedral hosts and In₂O₃, HSE06's change of gap, with the lattice free, always had the measured sign, and a median error of 0.02 eV, or 18% (15 to 34% in the meta-GGAs). It missed our check on the differences between one host's dopants. The array's shape matters. For 147 dopants in two shapes of cell, scaled to one concentration, r²SCAN's change of gap differed by a median of 0.012 eV (28% of it), and for one in ten by over 0.04 eV, or more than its own size. The edges are the host's own, at 0.33 of the way from Γ to Z and at Γ, and each is the mean of any states that the dopant splits, at one k-point of the cell. Its own states, a split-off one or another valley may lie further into the gap."], "members": [{"member": "6.25% of the Ga sites (7.7×10²⁰ cm⁻³)", "r²SCAN": 0.077, "TASK": 0.077, "LAK": 0.075}, {"member": "11.1% of the Ga sites (1.4×10²¹ cm⁻³)", "HSE06": 0.124, "r²SCAN": 0.128, "TASK": 0.134, "LAK": 0.124}, {"member": "25% of the Ga sites (3.1×10²¹ cm⁻³)", "HSE06": 0.244, "r²SCAN": 0.251, "TASK": 0.27, "LAK": 0.246}], "agreement": {"margin": 0.01, "all methods": {"on_each_member's_sign": {"agree": 3, "disagree": 0}, "on_each_pair's_order": {"agree": 3, "disagree": 0}}, "TASK against r²SCAN": {"on_each_member's_sign": {"agree": 3, "disagree": 0}, "on_each_pair's_order": {"agree": 3, "disagree": 0}, "mean_difference": 0.00833, "mean_absolute_difference_as_percent_of_the_mean_size": 5.5, "mean_absolute_difference_in_changes_between_members_as_percent_of_their_mean_size": 10.9}, "LAK against r²SCAN": {"on_each_member's_sign": {"agree": 3, "disagree": 0}, "on_each_pair's_order": {"agree": 3, "disagree": 0}, "mean_difference": -0.00367, "mean_absolute_difference_as_percent_of_the_mean_size": 2.4, "mean_absolute_difference_in_changes_between_members_as_percent_of_their_mean_size": 1.7}, "HSE06 against r²SCAN": {"on_each_member's_sign": {"agree": 2, "disagree": 0}, "on_each_pair's_order": {"agree": 1, "disagree": 0}, "mean_difference": -0.0055, "mean_absolute_difference_as_percent_of_the_mean_size": 2.9, "mean_absolute_difference_in_changes_between_members_as_percent_of_their_mean_size": 2.4}}}, {"quantity": "the change in the gap once the lattice is free, in eV", "methods_and_checks": ["Plane-wave PAW calculations in VASP 6.6.1 (our patched build) of ordered supercells with the undoped lattice, on r²SCAN's structures (with rVV10 in a layered host), with no spin–orbit coupling. Our own script unfolds their bands onto the host's. None of these functionals has the carriers' dynamical screening, which narrows a real doped crystal's gap, and only the hybrid has part of their exchange. The gap's narrowing by carriers missed our check: for Si in β-Ga₂O₃ and Zn in GaAs, HSE06 gave only about 12% of that inferred from measurements, and the meta-GGAs about 5%. For 11 isovalent dopants in tetrahedral hosts and In₂O₃, HSE06's change of gap, with the lattice free, always had the measured sign, and a median error of 0.02 eV, or 18% (15 to 34% in the meta-GGAs). It missed our check on the differences between one host's dopants. The array's shape matters. For 147 dopants in two shapes of cell, scaled to one concentration, r²SCAN's change of gap differed by a median of 0.012 eV (28% of it), and for one in ten by over 0.04 eV, or more than its own size. The edges are the host's own, at 0.33 of the way from Γ to Z and at Γ, and each is the mean of any states that the dopant splits, at one k-point of the cell. Its own states, a split-off one or another valley may lie further into the gap. To that is added the undoped host's change of gap, in r²SCAN, under the strain that would free the doped cell."], "members": [{"member": "6.25% of the Ga sites (7.7×10²⁰ cm⁻³)", "r²SCAN": 0.058, "TASK": 0.058, "LAK": 0.056}, {"member": "11.1% of the Ga sites (1.4×10²¹ cm⁻³)", "HSE06": 0.091, "r²SCAN": 0.095, "TASK": 0.1, "LAK": 0.091}, {"member": "25% of the Ga sites (3.1×10²¹ cm⁻³)", "HSE06": 0.169, "r²SCAN": 0.176, "TASK": 0.195, "LAK": 0.17}], "agreement": {"margin": 0.01, "all methods": {"on_each_member's_sign": {"agree": 3, "disagree": 0}, "on_each_pair's_order": {"agree": 3, "disagree": 0}}, "TASK against r²SCAN": {"on_each_member's_sign": {"agree": 3, "disagree": 0}, "on_each_pair's_order": {"agree": 3, "disagree": 0}, "mean_difference": 0.008, "mean_absolute_difference_as_percent_of_the_mean_size": 7.3, "mean_absolute_difference_in_changes_between_members_as_percent_of_their_mean_size": 16.1}, "LAK against r²SCAN": {"on_each_member's_sign": {"agree": 3, "disagree": 0}, "on_each_pair's_order": {"agree": 3, "disagree": 0}, "mean_difference": -0.004, "mean_absolute_difference_as_percent_of_the_mean_size": 3.6, "mean_absolute_difference_in_changes_between_members_as_percent_of_their_mean_size": 3.4}, "HSE06 against r²SCAN": {"on_each_member's_sign": {"agree": 2, "disagree": 0}, "on_each_pair's_order": {"agree": 1, "disagree": 0}, "mean_difference": -0.0055, "mean_absolute_difference_as_percent_of_the_mean_size": 4.1, "mean_absolute_difference_in_changes_between_members_as_percent_of_their_mean_size": 3.7}}}, {"quantity": "the lattice's mean linear strain over the dopants' density, in Å³", "methods_and_checks": ["r²SCAN in VASP 6.6.1 (our patched build): the stress of an ordered supercell, relaxed at the undoped lattice, over the host's stiffness. Against measured lattices, for 17 dopants in Si, Ge, diamond, GaAs, GaSb and two oxides, the median error in the strain over the dopants' density was 0.25 Å³, or 9%, with every sign right, which passed our check. In those oxides, Nb's in SrTiO₃ was 1% too large, and Sn's in In₂O₃ 37% too small. It has no layered host."], "members": [{"member": "6.25% of the Ga sites (7.7×10²⁰ cm⁻³)", "r²SCAN": 2.05}, {"member": "11.1% of the Ga sites (1.4×10²¹ cm⁻³)", "r²SCAN": 2.08}, {"member": "25% of the Ga sites (3.1×10²¹ cm⁻³)", "r²SCAN": 2.12}]}]}